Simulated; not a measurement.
{"series": "Sb adatoms on faces of Ag", "what_changes": "the face", "about": "These values are gathered from the members' own records, and the series may have further members that aren't given here. A pair of members is compared in the methods that have both. The methods disagree on it if two put it in opposite orders, each by more than any stated margin, and it's otherwise too close to tell if one is within that margin. Signs are counted likewise. A percentage is null where the mean size is within the margin. Agreement between methods doesn't show that they're right.", "quantities": [{"quantity": "barrier for hopping, in the easiest direction, in eV", "methods_and_checks": ["Plane-wave PAW in the DFT code. Sites and paths were searched on a learned potential that was corrected to each member's first method, and were converged in every semilocal one, while any hybrid's values are single points. A barrier for hopping is the highest saddle on the lowest route that was found from the adatom's lowest site to a copy of it, less that site's energy. On flat faces, mostly of metals, r²SCAN+rVV10's barriers have a median error of 26% against 87 measurements, which misses our mark of 20%."], "members": [{"member": "Ag(100)", "r²SCAN+rVV10": 0.772, "PBEsol": 0.8, "RPBE": 0.718}, {"member": "Ag(110)", "r²SCAN+rVV10": 0.388, "PBEsol": 0.406, "RPBE": 0.348}, {"member": "Ag(111)", "r²SCAN+rVV10": 0.066, "PBEsol": 0.074, "RPBE": 0.054}], "agreement": {"margin": 0.02, "all methods": {"on_each_member's_sign": {"agree": 3, "disagree": 0}, "on_each_pair's_order": {"agree": 3, "disagree": 0}}, "PBEsol against r²SCAN+rVV10": {"on_each_member's_sign": {"agree": 3, "disagree": 0}, "on_each_pair's_order": {"agree": 3, "disagree": 0}, "mean_difference": 0.018, "mean_absolute_difference_as_percent_of_the_mean_size": 4.4, "mean_absolute_difference_in_changes_between_members_as_percent_of_their_mean_size": 2.8}, "RPBE against r²SCAN+rVV10": {"on_each_member's_sign": {"agree": 3, "disagree": 0}, "on_each_pair's_order": {"agree": 3, "disagree": 0}, "mean_difference": -0.0353, "mean_absolute_difference_as_percent_of_the_mean_size": 8.6, "mean_absolute_difference_in_changes_between_members_as_percent_of_their_mean_size": 5.9}}}, {"quantity": "barrier for exchange with a surface atom, in eV", "methods_and_checks": ["Plane-wave PAW in the DFT code. Sites and paths were searched on a learned potential that was corrected to each member's first method, and were converged in every semilocal one, while any hybrid's values are single points. In an exchange the adatom takes a surface atom's place, and that atom becomes the adatom. On flat faces, mostly of metals, r²SCAN+rVV10's barriers have a median error of 26% against 87 measurements, which misses our mark of 20%."], "members": [{"member": "Ag(100)", "r²SCAN+rVV10": 0.712, "PBEsol": 0.733, "RPBE": 0.553}, {"member": "Ag(110)", "r²SCAN+rVV10": 0.48, "PBEsol": 0.48, "RPBE": 0.385}], "agreement": {"margin": 0.02, "all methods": {"on_each_member's_sign": {"agree": 2, "disagree": 0}, "on_each_pair's_order": {"agree": 1, "disagree": 0}}, "PBEsol against r²SCAN+rVV10": {"on_each_member's_sign": {"agree": 2, "disagree": 0}, "on_each_pair's_order": {"agree": 1, "disagree": 0}, "mean_difference": 0.0105, "mean_absolute_difference_as_percent_of_the_mean_size": 1.8, "mean_absolute_difference_in_changes_between_members_as_percent_of_their_mean_size": 9.1}, "RPBE against r²SCAN+rVV10": {"on_each_member's_sign": {"agree": 2, "disagree": 0}, "on_each_pair's_order": {"agree": 1, "disagree": 0}, "mean_difference": -0.127, "mean_absolute_difference_as_percent_of_the_mean_size": 21.3, "mean_absolute_difference_in_changes_between_members_as_percent_of_their_mean_size": 27.6}}}, {"quantity": "adsorption energy, in eV", "methods_and_checks": ["Plane-wave PAW in the DFT code. Sites and paths were searched on a learned potential that was corrected to each member's first method, and were converged in every semilocal one, while any hybrid's values are single points. An adsorption energy is from the clean slab and the free atom, and is negative where the atom binds. Against 26 measured adsorption energies of metal atoms, nearly all on metals, r²SCAN+rVV10's median error is 26% (0.53 eV; always guessing the measured median gives 15%), and it binds too strongly in 21. That misses our mark of 10%."], "members": [{"member": "Ag(100)", "r²SCAN+rVV10": -3.211, "PBEsol": -3.493, "RPBE": -2.531}, {"member": "Ag(110)", "r²SCAN+rVV10": -3.592, "PBEsol": -3.867, "RPBE": -2.746}, {"member": "Ag(111)", "r²SCAN+rVV10": -2.693, "PBEsol": -2.991, "RPBE": -2.042}], "agreement": {"margin": 0.02, "all methods": {"on_each_member's_sign": {"agree": 3, "disagree": 0}, "on_each_pair's_order": {"agree": 3, "disagree": 0}}, "PBEsol against r²SCAN+rVV10": {"on_each_member's_sign": {"agree": 3, "disagree": 0}, "on_each_pair's_order": {"agree": 3, "disagree": 0}, "mean_difference": -0.285, "mean_absolute_difference_as_percent_of_the_mean_size": 9.0, "mean_absolute_difference_in_changes_between_members_as_percent_of_their_mean_size": 2.6}, "RPBE against r²SCAN+rVV10": {"on_each_member's_sign": {"agree": 3, "disagree": 0}, "on_each_pair's_order": {"agree": 3, "disagree": 0}, "mean_difference": 0.726, "mean_absolute_difference_as_percent_of_the_mean_size": 22.9, "mean_absolute_difference_in_changes_between_members_as_percent_of_their_mean_size": 21.7}}}]}